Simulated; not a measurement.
{"formula": "Cs2Ga2O(BO3)2", "space_group": "P2_1/c", "property": "Bader charges", "method": {"name": "r²SCAN, with Bader's analysis of the density", "program": "our DFT code", "known_error": "In our tests on over 100 crystals, our DFT code's and VASP's mean charges of an element differed by 0.01 e in the median, and by about 0.3 e at most, in perchlorates, where our DFT code's match a calculation with all the electrons."}, "notes": ["Sites are numbered by element in the order of the structure's list, and are given only where an element's atoms differ by 0.05 e or more.", "A Bader charge is not an oxidation state: in a salt it's usually smaller, and in an alloy it also counts how the atoms share the space.", "Our own script averages the atoms' charges, and gives any maximum of the density on a bond between two like atoms of a non-metal or metalloid to those atoms.", "The remaining notes are on the crystal's structure and ground state.", "The gap in r²SCAN is typically 20 to 30% too narrow, by our tests."], "structure": {"cell": {"a": 8.83, "b": 8.082, "c": 12.222, "beta": 103.58}, "sites": [["Cs", "4e", 0.0348, 0.1218, 0.1312], ["Cs", "4e", 0.4269, 0.6183, 0.846], ["Ga", "4e", 0.1864, 0.5605, 0.1308], ["Ga", "4e", 0.339, 0.1099, 0.8885], ["B", "4e", 0.1466, 0.1122, 0.4234], ["B", "4e", 0.332, 0.6475, 0.5641], ["O", "4e", 0.0204, 0.013, 0.3783], ["O", "4e", 0.1835, 0.2348, 0.3567], ["O", "4e", 0.203, 0.7223, 0.5876], ["O", "4e", 0.2412, 0.0833, 0.5283], ["O", "4e", 0.3112, 0.0068, 0.0164], ["O", "4e", 0.3114, 0.532, 0.2703], ["O", "4e", 0.4749, 0.7242, 0.5925]], "relaxed_in": "r²SCAN", "starting_structure": "a measured one from the Crystallography Open Database"}, "values": {"mean_charges_e": {"Cs": 0.88, "Ga": 1.97, "B": 2.41, "O": -1.51}, "charges_of_unlike_sites_e": {"O1": -1.53, "O2": -1.53, "O3": -1.52, "O4": -1.53, "O5": -1.54, "O6": -1.36, "O7": -1.53}, "mean_basin_volumes_Å3": {"Cs": 35.1, "Ga": 8.8, "B": 1.6, "O": 17.0}}, "ground_state": {"method": "r²SCAN", "program": "our DFT code", "energy_above_hull_meV_per_atom": 0, "magnetic_order": "none"}, "run_times": {"this_property": ["Our DFT code, r²SCAN single point with Bader charges (52 atoms, 48 k-points): 49 s on 16 vCPUs (AMD EPYC)."]}}